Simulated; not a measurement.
{"formula": "SiC", "space_group": "P3m1", "property": "band gap under pressure", "method": {"name": "r²SCAN, from cells of slightly less and more volume with the shape and atoms relaxed, at 0 K", "program": "our DFT code", "known_error": "In our tests of r²SCAN on nine mostly stiff crystals without moments, the gap's dE/d ln V was on average 1.0 eV from the measured one and its dE/dP 7 meV per GPa, though a soft crystal's error per GPa can be many times that."}, "notes": ["The remaining notes are on the crystal's structure and ground state.", "The gap in r²SCAN is typically 20 to 30% too narrow, by our tests."], "caution": "Some of these results are doubtful; see the notes after them.", "structure": {"cell": {"a": 3.078, "c": 25.182}, "sites": [["Si", "1a", 0, 0, 0], ["Si", "1a", 0, 0, 0.2001], ["Si", "1a", 0, 0, 0.4001], ["Si", "1a", 0, 0, 0.6002], ["Si", "1b", "1/3", "2/3", 0.1001], ["Si", "1b", "1/3", "2/3", 0.5002], ["Si", "1b", "1/3", "2/3", 0.8001], ["Si", "1c", "2/3", "1/3", 0.3001], ["Si", "1c", "2/3", "1/3", 0.7], ["Si", "1c", "2/3", "1/3", 0.9001], ["C", "1a", 0, 0, 0.075], ["C", "1a", 0, 0, 0.275], ["C", "1a", 0, 0, 0.4751], ["C", "1a", 0, 0, 0.6752], ["C", "1b", "1/3", "2/3", 0.1753], ["C", "1b", "1/3", "2/3", 0.5754], ["C", "1b", "1/3", "2/3", 0.8753], ["C", "1c", "2/3", "1/3", 0.3753], ["C", "1c", "2/3", "1/3", 0.775], ["C", "1c", "2/3", "1/3", 0.9751]], "relaxed_in": "r²SCAN", "starting_structure": "a measured one from the Crystallography Open Database"}, "values": {"gap_slope_with_pressure_meV_per_GPa": 0.4, "gap_slope_with_log_volume_eV": -0.09, "least_direct_gap_slope_with_log_volume_eV": -0.33, "hydrostatic_bulk_modulus_GPa": 228}, "measured": ["Measured on SiC (cubic, F-43m): bulk modulus 210 GPa (polycrystal, 293 K).", "Measured on SiC (phase not stated): bulk modulus 217 GPa (ceramic, hot-pressed).", "Measured on SiC (phase not stated): bulk modulus 220 GPa (approximate).", "Measured on SiC (3C, F-43m): pressure slope of the gap -3.4 meV/GPa (indirect gap, linear coefficient, optical absorption).", "Measured on SiC (3C, F-43m): pressure slope of the gap -3.4 meV/GPa (reanalysed experimental data, absorption edge).", "Measured on SiC (3C, F-43m): pressure slope of the gap -4 meV/GPa (indirect gap, initial slope at zero pressure, corrected for TO(X) phonon shift, optical absorption)."], "ground_state": {"method": "r²SCAN", "program": "our DFT code", "energy_above_hull_meV_per_atom": 0, "band_gap_eV": 2.37, "magnetic_order": "none"}, "notes_on_the_results": {"notes": ["With 2% less and more volume (steps of 0.02 in ln V), and the shape and atoms relaxed, the pressure changes by +4.73 and −4.38 GPa, which is a bulk modulus of 228 GPa. Each 1% of volume changes a by 0.33% and c by 0.33%.", "The r²SCAN gap changes by +1 meV when squeezed and by −2 meV when stretched, so dE/d ln V is −0.09 eV and dE/dP is 0.4 meV per GPa.", "The least direct gap changes by +6 meV when squeezed and by −7 meV when stretched, so its dE/d ln V is −0.33 eV and its dE/dP is 1.5 meV per GPa.", "A slope of under 1 eV in the volume is within the method's error, so even its sign is unsure.", "The remaining notes are on the crystal's structure and ground state.", "Another structure of this formula is level with the crystal within the error of its estimate. The estimate rests on a stored DFT result in VASP's r²SCAN, shifted by a fit to the scale of our DFT code's r²SCAN. Only the shift depends on a structure that a learned potential relaxed."]}, "run_times": {"this_property": ["Our DFT code, r²SCAN relaxation in a fixed cell, 5 runs (20 atoms, 225 k-points): from 7 s (1 step) to 12 s (4 steps) on 16 vCPUs (AMD EPYC), summing to 44 s.", "Our DFT code, r²SCAN single point with band energies, 3 runs (20 atoms, 64 k-points, bands at 27 k-points): 10 to 12 s each on 4 vCPUs (AMD EPYC), summing to 33 s.", "Together these used 14 vCPU-minutes."]}}